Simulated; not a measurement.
{"material": "amorphous Hf₇₇Ta₁₇Al₆ oxide", "nominal_atomic_percent": {"Al": 1.96, "Hf": 25.2, "O": 67.27, "Ta": 5.56}, "how_its_cells_were_made": "The learned potential PET-MAD-S 1.6 cooled 6 melts of about 102 atoms (starting temperature 4200 to 4500 K) at 93 to 99 K/ps, with its pressure corrected to DFT's, to 45% of their starting temperature, and then to 300 K in a few ps. VASP, in r²SCAN+rVV10 without spin, then relaxed each glass's atoms and volume at 0 K. Springs kept the hot anions from pairing. So fast a quench leaves more disorder than a real glass has, and the composition may really crystallise or unmix.", "cell": "Number 4 of 6. One cell's values scatter about the glass's.", "atoms_in_the_cell": {"Al": 3, "Hf": 26, "O": 69, "Ta": 5}, "structure": {"method": "A learned potential's quench, last relaxed in r²SCAN+rVV10 by our DFT code.", "cubic_cell_side_angstrom": 10.631, "positions_angstrom": {"Al": [[2.45, 7.22, 7.65], [5.53, 2.78, 2.86], [5.2, 10.5, 1.0]], "Hf": [[4.87, 8.02, 5.91], [8.75, 1.09, 2.03], [1.33, 10.32, 1.95], [7.64, 3.84, 7.02], [2.95, 9.02, 9.8], [4.17, 5.68, 2.86], [7.33, 1.59, 9.63], [10.17, 6.55, 3.18], [3.11, 1.39, 4.29], [4.88, 4.5, 5.88], [2.13, 8.19, 4.17], [8.05, 9.57, 7.79], [10.52, 0.39, 9.89], [2.13, 5.39, 0.12], [9.64, 3.99, 0.55], [1.24, 3.55, 2.92], [7.89, 7.14, 5.69], [7.18, 8.2, 2.53], [6.74, 5.4, 0.84], [6.37, 10.54, 4.4], [10.23, 5.34, 8.32], [1.44, 5.02, 5.57], [1.61, 10.18, 6.84], [5.85, 7.59, 9.19], [5.12, 3.77, 9.05], [8.49, 3.84, 3.92]], "O": [[4.25, 7.69, 7.92], [9.12, 1.99, 0.07], [0.41, 5.22, 1.61], [2.6, 6.88, 9.5], [6.58, 8.21, 7.09], [8.62, 5.5, 10.2], [2.3, 5.22, 3.67], [6.53, 8.48, 4.55], [6.52, 2.32, 7.86], [0.96, 8.35, 2.53], [6.1, 6.54, 2.52], [2.67, 10.13, 3.65], [1.22, 9.58, 10.62], [1.57, 8.77, 8.22], [5.87, 6.27, 5.54], [3.34, 10.57, 0.74], [7.94, 0.03, 5.74], [5.72, 9.66, 2.48], [1.86, 2.95, 4.77], [4.73, 1.71, 1.63], [4.29, 2.85, 7.15], [3.22, 6.46, 1.38], [8.67, 5.64, 6.95], [4.97, 9.0, 10.35], [6.96, 0.49, 0.64], [7.87, 7.64, 8.83], [3.98, 7.39, 4.05], [1.01, 6.23, 7.26], [9.12, 7.57, 1.65], [9.17, 8.58, 6.51], [9.95, 2.79, 2.36], [6.76, 3.46, 10.25], [10.04, 10.51, 1.17], [3.27, 5.62, 6.34], [8.07, 10.21, 3.23], [0.6, 3.77, 7.05], [8.95, 0.88, 8.35], [0.71, 9.29, 5.22], [9.24, 9.42, 9.58], [4.64, 1.75, 9.61], [2.09, 1.66, 2.48], [1.4, 1.61, 0.1], [9.05, 2.8, 5.76], [4.47, 3.8, 4.02], [5.42, 4.26, 1.81], [9.11, 3.39, 8.38], [0.92, 1.08, 8.22], [8.39, 5.88, 4.15], [5.21, 10.24, 6.1], [6.84, 3.85, 5.19], [5.43, 5.75, 9.9], [3.45, 10.45, 8.4], [9.03, 8.15, 4.07], [6.35, 10.6, 8.47], [7.04, 7.54, 0.46], [10.45, 4.55, 4.15], [8.3, 4.66, 1.96], [5.1, 1.43, 4.14], [10.59, 6.9, 9.64], [10.39, 0.43, 3.47], [0.73, 6.81, 4.76], [6.0, 4.86, 7.6], [3.26, 3.84, 9.86], [3.02, 0.83, 6.19], [7.31, 2.32, 3.01], [0.51, 4.32, 9.85], [2.83, 8.45, 6.12], [10.47, 0.6, 6.12], [2.69, 3.79, 1.49]], "Ta": [[9.56, 9.96, 4.78], [9.06, 7.62, 10.35], [4.73, 0.91, 7.58], [3.16, 2.13, 0.48], [10.21, 2.16, 7.21]]}}, "density": {"method": "The volume that VASP's r²SCAN+rVV10 gave after the learned potential's quench.", "known_error": "It was 4% from the measured density (root mean square) in 45 oxide glasses and dense films.", "g_per_cm3": 9.3}, "thermal_conductivity": {"method": "Calculated by the harmonic theory of Allen and Feldman, in r²SCAN+rVV10 without spin, by our plane-wave PAW DFT code. That relaxed the cell's atoms again at its volume, to 0.003 eV/Å, and found its force constants by perturbation theory, at 500 eV and Γ. They were interpolated to 4×4×4 wavevectors, with the long-ranged forces of the Born charges. A mode's diffusivity sums its couplings to the others by the heat flux, and we gave that sum's delta function a Gaussian's standard deviation of 1.2 meV, which is four spacings of the lower half of the modes. The modes have Bose–Einstein statistics, and the structure is frozen at every temperature. Anharmonicity, the long free paths of sound waves, any electrons' heat and a film's interfaces are left out.", "known_error": "It usually reads low, and it failed its check on films. For about 55 bulk oxide glasses at room temperature, it gave a median 0.8 of the measured value, and 0.65 to 1.1 for eight in ten. About a quarter of those were measured as diffusivities, which we multiplied by our own heat capacities. For 19 oxide and nitride films the median was 0.8 too, but that range was 0.5 to 1.6, and it predicted the changes between one laboratory's films no better than assuming none. In–Zn and In–Ga–Zn oxides read 0.45 to 0.75, and no oxide of Hf or Zr could be checked. Other temperatures are nearly unchecked, and the cold values can be much lower still, as Si₃N₄'s was at 100 K.", "at_300_k_w_per_m_k": 0.899, "along_x_y_and_z_at_300_k_w_per_m_k": [0.902, 0.877, 0.918], "by_temperature_w_per_m_k": {"100 K": 0.414, "150 K": 0.585, "200 K": 0.722, "250 K": 0.824, "300 K": 0.899, "400 K": 0.994, "500 K": 1.05, "600 K": 1.08}}, "dielectric_response": {"method": "Perturbation theory in r²SCAN+rVV10 by our DFT code, on a shifted 2×2×2 mesh, with the ions' part from the harmonic modes at Γ. One soft mode can dominate that part in a cell.", "known_error": "These weren't themselves checked against measurements. In 356 oxide cells both constants were a median 2% above those of a method in VASP, whose static constant erred by about 25% against measured oxides. That one was 1.6 to 1.8 times too high for five of nine films with much La or Zr, and only 0.4 to 0.6 of the four highest measured constants, those of Nb₂O₅, SrTa₂O₆, LaLuO₃ and a bismuth borate.", "electronic_dielectric_constant": 4.51, "static_dielectric_constant": 19.7, "mean_born_charges_e": {"Al": 3.35, "Hf": 4.99, "O": -2.46, "Ta": 5.94}}, "run_times": ["r²SCAN+rVV10 relaxation, perturbation theory with a field and Allen–Feldman sums in our DFT code (103 atoms): 874 s on 16 vCPUs (AMD EPYC)."]}